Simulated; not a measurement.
{"formula": "Bi4O4Se3", "space_group": "Amm2", "property": "quasiparticle band gap", "method": {"name": "G₀W₀ from r²SCAN, without phonons or spin–orbit coupling, but for the values that name the coupling", "program": "dft", "known_error": "In our tests on nine simple compounds of Tl, Pb or Bi, G₀W₀ from r²SCAN was 0.3 eV too wide on average with spin–orbit coupling."}, "notes": ["For the gap with spin–orbit coupling, each band edge is moved as the coupling moves it in r²SCAN.", "The DFT code gives the quasiparticle levels, and our own scripts extrapolate them in plane waves and k-points and interpolate them onto a denser mesh of k-points.", "Coordinates of k are in the reciprocal axes of the conventional cell.", "The remaining notes are on the crystal's structure and ground state.", "The ground state's two gaps alone don't show whether spin–orbit coupling has inverted the bands."], "structure": {"cell": {"a": 8.379, "b": 3.923, "c": 13.282}, "sites": [["Bi", "2a", 0, 0, 0], ["Bi", "2b", 0.5, 0, 0.0165], ["Bi", "4c", 0.2324, 0, 0.6879], ["O", "2a", 0, 0, 0.5824], ["O", "2b", 0.5, 0, 0.612], ["O", "4c", 0.2402, 0, 0.0848], ["Se", "2a", 0, 0, 0.2969], ["Se", "4c", 0.3542, 0, 0.3516]], "relaxed_in": "r²SCAN", "starting_structure": "a calculated one, made by putting other elements into a structure from the Materials Project or the Crystallography Open Database and relaxing it with the learned potential PET-OMat"}, "values": {"band_gap_eV": 1.38, "gap_type": "indirect", "valence_top_at": "zone-boundary point k = (0.5, 0, 1)", "conduction_bottom_at": "Γ", "least_direct_gap_eV": 1.72, "least_direct_gap_at": "near k = (0.28, 0, 0)", "numerical_error_eV": 0.06, "quasiparticle_weight_at_valence_top": 0.76, "quasiparticle_weight_at_conduction_bottom": 0.8, "gap_between_the_same_states_in_r²SCAN_eV": 0.91, "gap_between_the_same_states_with_bare_exchange_eV": 6.2, "band_gap_with_spin_orbit_eV": 0.89, "conduction_bottom_with_spin_orbit_at": "near k = (0.33, 0, 1)", "least_direct_gap_with_spin_orbit_eV": 1.0}, "ground_state": {"method": "r²SCAN", "program": "dft", "energy_above_hull_meV_per_atom": 49, "band_gap_eV": 0.91, "band_gap_with_spin_orbit_eV": 0.38, "magnetic_order": "none"}, "notes_on_the_results": {"notes": ["On 80 k-points, with the screening and the empty bands cut off at 100 eV, G₀W₀'s gap is an unconverged 1.22 eV. Extrapolating the mesh, from 36 and 80 points, changes that by +0.01 eV. Extrapolating the basis, by runs with harder PAW files and cutoffs of up to 260 eV on a coarser mesh, and by a remainder that is fitted to higher cutoffs in small cells, changes it by +0.14 eV. The numerical error is about ±0.06 eV, mostly from the basis.", "With the coupling, r²SCAN's least direct gap is 0.49 eV. Its bands are taken not to be inverted, since the states on the gap's two sides don't exchange their weights on the elements."]}, "run_times": {"this_property": ["G₀W₀@r²SCAN quasiparticle energies with their ground state, 3 runs (11 atoms): from 23 s (36 k-points, 562 bands, 100 eV screening cutoff) to 66 s (80 k-points, 562 bands, 100 eV screening cutoff) on 16 vCPUs (AMD EPYC), summing to 2.2 min.", "G₀W₀@r²SCAN quasiparticle energies with their ground state, 3 runs (11 atoms, 3 k-points): from 11 s (562 bands, 100 eV screening cutoff) to 39 s (1,133 bands, 165 eV screening cutoff) on 4 vCPUs (AMD EPYC), summing to 78 s.", "r²SCAN single point with band energies, 3 runs (11 atoms): from 14 s (120 k-points, bands at 1 k-point) to 24 s (120 k-points, bands at 29 k-points) on 4 vCPUs (AMD EPYC), summing to 57 s.", "r²SCAN+SOC single point with band energies, 2 runs (11 atoms, 80 k-points): 19 s (bands at 9 k-points) and 22 s (with a search for the band edges over many further k-points) on 16 vCPUs (AMD EPYC).", "Together these used 56 vCPU-minutes."]}}